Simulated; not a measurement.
{"formula": "TiCrGeC", "space_group": "P-3m1", "property": "Bader charges", "method": {"name": "r²SCAN, with Bader's analysis of the density", "program": "our DFT code", "known_error": "In our tests on over 100 crystals, our DFT code's and VASP's mean charges of an element differed by 0.01 e in the median, and by about 0.3 e at most, in perchlorates, where our DFT code's match a calculation with all the electrons."}, "notes": ["Sites are numbered by element in the order of the structure's list, and are given only where an element's atoms differ by 0.05 e or more.", "A Bader charge is not an oxidation state: in a salt it's usually smaller, and in an alloy it also counts how the atoms share the space.", "Our own script averages the atoms' charges, and gives any maximum of the density on a bond between two like atoms of a non-metal or metalloid to those atoms.", "Electrons between the atoms, as in an electride, count as an atom's unless the density has a maximum there.", "The remaining notes are on the crystal's structure and ground state.", "r²SCAN puts the magnetic metals Cr, Fe and Co too low in energy beside many of their compounds, so one that has been made can seem unstable, most of all where that element is among its competing phases.", "r²SCAN can give a metal moments that are too large, or that the real one lacks, and can choose the wrong order."], "structure": {"cell": {"a": 3.059, "c": 12.531}, "sites": [["Ti", "2d", "1/3", "2/3", 0.0928], ["Cr", "2d", "1/3", "2/3", 0.4197], ["Ge", "2d", "1/3", "2/3", 0.7417], ["C", "1a", 0, 0, 0], ["C", "1b", 0, 0, 0.5]], "relaxed_in": "r²SCAN", "starting_structure": "a calculated one, made by putting other elements into a structure from the Materials Project or the Crystallography Open Database and relaxing it with the learned potential PET-OMat"}, "values": {"mean_charges_e": {"Ti": 1.53, "Cr": 1.12, "Ge": -0.84, "C": -1.81}, "charges_of_unlike_sites_e": {"C1": -2.03, "C2": -1.6}, "mean_basin_volumes_Å3": {"Ti": 9.2, "Cr": 9.5, "Ge": 20.4, "C": 11.8}}, "ground_state": {"method": "r²SCAN", "program": "our DFT code", "energy_above_hull_meV_per_atom": 28, "magnetic_order": "antiferromagnetic"}, "run_times": {"this_property": ["Our DFT code, r²SCAN single point with Bader charges (8 atoms, 972 k-points, spin-polarised): 29 s on 16 vCPUs (AMD EPYC)."]}}